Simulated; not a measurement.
{"formula": "La2PtAu3Sn4", "space_group": "P-4m2", "property": "orbital make-up of the electronic states", "method": {"name": "r²SCAN, with Löwdin's projections of the states", "program": "our DFT code", "known_error": "In our tests on 61 crystals, our DFT code and VASP agreed within 0.05 eV on a centre and 1 point on a share nine times in ten, but another choice of orbitals often changes a share by 10 to 60% of itself, and typically moves a centre by 0.1 eV, or by 0.3 for an early metal's d and 0.7 for a metal's p."}, "notes": ["Our DFT code projects the states on free atoms' orbitals, made orthogonal by Löwdin's method, and our own script averages over energy, so counts and shares are approximate.", "A shell's centre is the mean energy of the middle 80% of its filled states, over all its element's atoms, and its marks are the means around their 10% and 90% points. Its count includes its share of the bonds, so a formally empty shell has one too.", "Energies are from the Fermi level, and states are counted down to −12 eV, or −17 for La 5d, Sn 5s and Sn 5p. A shell may have gaps between its marks, so its centre is a mean and needn't be a level. Weight in a distant band can pull a mark far out, and the centre too.", "Densities of states are of both spins, and are converged to about 5%, except beside narrow peaks and in dips. Those at the Fermi level are averaged over about 0.1 eV, so beside a steep edge they take in its tail.", "The rest of the states lies in shells that aren't named, such as most elements' outer s, or in no orbital, as between the atoms. Most metals' empty p shells aren't projected on, so their neighbours' counts and shares take in part of that weight.", "The d shell of La is wide enough to take in part of the neighbours' states, so its weight in the filled states and at the Fermi level can be too high.", "The f shell of La is empty in the free atom, so its count is mixed in from other states, and its weight in the filled states and at the Fermi level depends much on the projection.", "These states are calculated without spin–orbit coupling, which would split Au 5d, Pt 5d and Sn 5p."], "structure": {"cell": {"a": 4.672, "c": 11.058}, "sites": [["La", "2g", 0, 0.5, 0.2306], ["Pt", "1a", 0, 0, 0], ["Au", "1b", 0.5, 0.5, 0], ["Au", "2g", 0, 0.5, 0.6374], ["Sn", "1c", 0.5, 0.5, 0.5], ["Sn", "1d", 0, 0, 0.5], ["Sn", "2g", 0, 0.5, 0.8766]], "relaxed_in": "r²SCAN", "starting_structure": "a calculated one from the Alexandria database"}, "values": {"filled_shells": {"La 5d": {"electrons_per_atom": 2.1, "centre_eV": -2.34, "lower_mark_eV": -7.1, "upper_mark_eV": -0.3}, "La 4f": {"electrons_per_atom": 0.2, "centre_eV": -1.68, "lower_mark_eV": -5.2, "upper_mark_eV": -0.2}, "Pt 5d": {"electrons_per_atom": 9.1, "centre_eV": -3.18, "lower_mark_eV": -4.6, "upper_mark_eV": -1.5}, "Au 5d": {"electrons_per_atom": 9.6, "centre_eV": -5.32, "lower_mark_eV": -6.3, "upper_mark_eV": -3.8}, "Sn 5s": {"electrons_per_atom": 1.5, "centre_eV": -7.71, "lower_mark_eV": -10.0, "upper_mark_eV": -2.2}, "Sn 5p": {"electrons_per_atom": 2.8, "centre_eV": -3.37, "lower_mark_eV": -6.7, "upper_mark_eV": -0.7}}, "states_at_the_fermi_level_per_eV_per_atom": 0.46, "mean_states_per_eV_per_atom_in_ranges_from_the_fermi_level": {"−1.5 to 0 eV": 0.5, "−0.3 to 0 eV": 0.44, "0 to 0.3 eV": 0.4, "0 to 1.5 eV": 0.48}, "shares_at_the_fermi_level_percent": {"La 5d": 33, "Sn 5p": 33, "Pt 5d": 7, "Au 5d": 7, "Sn 5s": 6, "La 4f": 5, "the rest": 9}, "states_at_the_fermi_level_per_eV_per_atom_of_its_element": {"La 5d": 0.77, "La 4f": 0.12, "Pt 5d": 0.32, "Au 5d": 0.1, "Sn 5s": 0.067, "Sn 5p": 0.37}}, "ground_state": {"method": "r²SCAN", "program": "our DFT code", "energy_above_hull_meV_per_atom": 49, "magnetic_order": "none"}, "notes_on_the_results": {"notes": ["Within 1.5 eV of the Fermi level the density of states, per eV and atom and averaged over about 0.1 eV, is highest (2.59) at the upper end of that range. Within 1.5 eV of the Fermi level it is lowest (0.20) at +0.75 eV."]}, "run_times": {"this_property": ["Our DFT code, r²SCAN single point with density of states (10 atoms, 256 k-points, 1,176-point k-mesh for the density of states): 42 s on 16 vCPUs (AMD EPYC)."]}}